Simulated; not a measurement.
{"formula": "KAg2YF6", "space_group": "R3", "property": "Bader charges", "method": {"name": "r²SCAN, with Bader's analysis of the density", "program": "our DFT code", "known_error": "In our tests on over 100 crystals, our DFT code's and VASP's mean charges of an element differed by 0.01 e in the median, and by about 0.3 e at most, in perchlorates, where our DFT code's match a calculation with all the electrons."}, "notes": ["A Bader charge is not an oxidation state: in a salt it's usually smaller, and in an alloy it also counts how the atoms share the space.", "Our own script averages the atoms' charges, and gives any maximum of the density on a bond between two like atoms of a non-metal or metalloid to those atoms.", "The remaining notes are on the crystal's structure and ground state.", "r²SCAN puts Cu's and Ag's filled d levels too high, so such a compound's gap is typically 1 to 2 eV too narrow, and can close."], "structure": {"cell": {"a": 6.183, "c": 15.695}, "sites": [["K", "3a", 0, 0, 0], ["Ag", "3a", 0, 0, 0.2206], ["Ag", "3a", 0, 0, 0.7261], ["Y", "3a", 0, 0, 0.5079], ["F", "9b", 0.0363, 0.3443, 0.1096], ["F", "9b", 0.0705, 0.6792, 0.2651]], "relaxed_in": "r²SCAN", "starting_structure": "a calculated one from the Alexandria database"}, "values": {"mean_charges_e": {"K": 0.9, "Ag": 0.77, "Y": 2.38, "F": -0.8}, "mean_basin_volumes_Å3": {"K": 19.2, "Ag": 21.9, "Y": 12.6, "F": 16.3}}, "ground_state": {"method": "r²SCAN", "program": "our DFT code", "energy_above_hull_meV_per_atom": 89, "magnetic_order": "none"}, "run_times": {"this_property": ["Our DFT code, r²SCAN single point with Bader charges (10 atoms, 6×6×6 k-mesh): 27 s on 4 vCPUs (Intel Xeon)."]}}